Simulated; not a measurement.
{"formula": "SrTaO3", "space_group": "P4/mbm", "property": "orbital make-up of the electronic states", "method": {"name": "r²SCAN, with Löwdin's projections of the states", "program": "our DFT code", "known_error": "In our tests on 61 crystals, our DFT code and VASP agreed within 0.05 eV on a centre and 1 point on a share nine times in ten, but another choice of orbitals often changes a share by 10 to 60% of itself, and typically moves a centre by 0.1 eV, or by 0.3 for an early metal's d and 0.7 for a metal's p."}, "notes": ["Our DFT code projects the states on free atoms' orbitals, made orthogonal by Löwdin's method, and our own script averages over energy, so counts and shares are approximate.", "A shell's centre is the mean energy of the middle 80% of its filled states, over all its element's atoms, and its marks are the means around their 10% and 90% points. Its count includes its share of the bonds, so a formally empty shell has one too.", "What a shell has below the lowest energy that is counted, as in the 2s bands of N, O and F, is left out, so its count can be short.", "Energies are from the Fermi level, and states are counted down to −12 eV. A shell may have gaps between its marks, so its centre is a mean and needn't be a level. Weight in a distant band can pull a mark far out, and the centre too.", "Densities of states are of both spins, and are converged to about 5%, except beside narrow peaks and in dips. Those at the Fermi level are averaged over about 0.1 eV, so beside a steep edge they take in its tail.", "The rest of the states lies in shells that aren't named, such as most elements' outer s, or in no orbital, as between the atoms. Most metals' empty p shells aren't projected on, so their neighbours' counts and shares take in part of that weight.", "The empty d shell of Sr is projected on for the shares, and not for the counts.", "The d shell of Sr is wide enough to take in part of the neighbours' states, so its weight at the Fermi level can be too high.", "These states are calculated without spin–orbit coupling, which would split Ta 5d."], "structure": {"cell": {"a": 5.68, "c": 4.047}, "sites": [["Sr", "2c", 0, 0.5, 0.5], ["Ta", "2a", 0, 0, 0], ["O", "2b", 0, 0, 0.5], ["O", "4g", 0.2252, 0.7252, 0]], "relaxed_in": "r²SCAN", "starting_structure": "a calculated one from the Alexandria database"}, "values": {"filled_shells": {"Ta 5d": {"electrons_per_atom": 2.9, "centre_eV": -5.99, "lower_mark_eV": -9.1, "upper_mark_eV": -0.3}, "O 2p": {"electrons_per_atom": 5.1, "centre_eV": -6.88, "lower_mark_eV": -8.9, "upper_mark_eV": -5.3}}, "states_at_the_fermi_level_per_eV_per_atom": 0.24, "mean_states_per_eV_per_atom_in_ranges_from_the_fermi_level": {"−1.5 to 0 eV": 0.13, "−0.3 to 0 eV": 0.22, "0 to 0.3 eV": 0.24, "0 to 1.5 eV": 0.41}, "shares_at_the_fermi_level_percent": {"Ta 5d": 80, "O 2p": 12, "Sr 4d": 6, "the rest": 2}, "states_at_the_fermi_level_per_eV_per_atom_of_its_element": {"Sr 4d": 0.069, "Ta 5d": 0.94, "O 2p": 0.049}}, "ground_state": {"method": "r²SCAN", "program": "our DFT code", "energy_above_hull_meV_per_atom": 72, "magnetic_order": "none"}, "notes_on_the_results": {"notes": ["Within 1.5 eV of the Fermi level the density of states, per eV and atom and averaged over about 0.1 eV, is highest (0.84) at +1.45 eV. Unaveraged, it is under 0.002, as in a gap or a very light band, from about −4.77 to −1.32 eV."]}, "run_times": {"this_property": ["Our DFT code, r²SCAN single point with density of states, 2 runs (10 atoms, 324 k-points, 2,304-point k-mesh for the density of states): 13 s each on 16 vCPUs (AMD EPYC).", "Of these, the runs added for the analysis of the shells (methods run: r²SCAN) used 3.5 vCPU-minutes.", "Of these, the runs added for the analysis of the Fermi level (methods run: r²SCAN) used 3.5 vCPU-minutes.", "A calculation may also rest on runs that weren't added for it."]}}